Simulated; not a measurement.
{"formula": "YIrSbO", "space_group": "P4/nmm", "property": "electric field gradients and quadrupole couplings", "method": {"name": "r²SCAN", "program": "dft", "known_error": "These runs use's own PAW data, which differ from the ground state's."}, "notes": ["The gradients are for atoms at rest. Vzz is the tensor's principal value of largest size. A coupling is the size of eQVzz/h, for the isotope's tabulated quadrupole moment Q (Stone, IAEA, INDC(NDS)-0833, 2021).", "Spin–orbit coupling is left out, which can move the gradients at and beside Ir and Sb. In our tests it moved some heavy elements' by next to nothing, and Bi's in Bi₂Se₃ by over half."], "caution": "Some of these results are doubtful; see the notes after them.", "structure": {"origin_choice": 2, "cell": {"a": 4.107, "c": 8.704}, "sites": [["Y", "2c", 0.25, 0.25, 0.3844], ["Ir", "2a", 0.75, 0.25, 0], ["Sb", "2c", 0.25, 0.25, 0.8181], ["O", "2b", 0.75, 0.25, 0.5]], "relaxed_in": "r²SCAN", "starting_structure": "a guess, made by putting other elements into a known structure and scaling its cell"}, "values": {"sites": {"Y": {"Vzz_1e21_V_per_m2": 8.88, "asymmetry": 0.0}, "Ir": {"Vzz_1e21_V_per_m2": 12.2, "asymmetry": 0.0, "Vzz_axis": "along c", "isotope": "191Ir", "quadrupole_coupling_size_MHz": 242, "highest_NQR_line_MHz": 121}, "Sb": {"Vzz_1e21_V_per_m2": -12.1, "asymmetry": 0.0, "isotope": "121Sb", "quadrupole_coupling_size_MHz": 159, "highest_NQR_line_MHz": 47.7}, "O": {"Vzz_1e21_V_per_m2": 0.08, "asymmetry": 0.0, "isotope": "17O", "quadrupole_coupling_size_MHz": 0.049, "highest_NQR_line_MHz": 0.015}}}, "ground_state": {"method": "r²SCAN", "program": "dft", "energy_above_hull_meV_per_atom": 154, "magnetic_order": "none"}, "notes_on_the_results": {"notes": ["By Löwdin's projections in the DFT code, Ir's d orbitals hold 8.20 electrons, and dxy + dx²−y² − (dxz + dyz)/2 − dz² is −0.10, with z along the axis of Vzz. These counts move charge from anions to cations, so they compare only between sites with like neighbours, and to about 0.03 electron. A positive imbalance makes Vzz more positive, but uneven p orbitals, which aren't counted, often outweigh it.", "The gradient at Ir is less sure than the known error says.", "At Y, Sb and O, a coarser mesh of k-points may change the gradient by up to a quarter, or by 0.04 × 10²¹ V/m² where it is small."]}, "run_times": {"this_property": ["r²SCAN single point with electric field gradients (8 atoms, 2,700 k-points): 79 s on 4 vCPUs (Intel Xeon).", "r²SCAN single point with electric field gradients on a coarser k-mesh as a check (8 atoms, 1,210 k-points): 64 s on 4 vCPUs (Intel Xeon).", "r²SCAN single point (8 atoms, 576 k-points): 28 s on 4 vCPUs (Intel Xeon).", "Together these used 11 vCPU-minutes."]}}